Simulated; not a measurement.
{"material": "amorphous Si₈₂B₁₈ oxide", "family": "silicate glasses and oxynitrides", "design": {"base": "Si", "second": "B", "second_percent": 18, "third": null, "third_percent": 0, "fourth": null, "fourth_percent": 0, "nitrogen": 0}, "nominal_atomic_percent": {"B": 6.19, "O": 65.64, "Si": 28.18}, "method": "One cell of this glass, which learned potentials quenched from the melt and DFT then relaxed. One cell's values scatter about the glass's. Springs kept the hot anions from pairing. So fast a quench leaves more disorder than a real glass has, and the composition may really crystallise or unmix. VASP then calculated the cells in r²SCAN+rVV10 at one k-point, without spin. A cell counts as relaxed if no force is over 0.15 eV/Å. A learned potential proposes how the ions follow a strain or a field, and directions in which it slides are pinned. That can leave one cell's modulus a fifth too high. The moduli are Voigt's averages, an upper bound. Neighbours are counted within 1.32 times the cation's usual distance to its three nearest anions, and their means are over the cations. The mean bond length averages each kind of bond's median. The formation energy is from the elements' crystals and molecules, whose runs had their own cutoff and k-meshes, with no correction. The electrons' responses are plain r²SCAN's. The spectrum is of independent electrons on a finer mesh, with the empty bands raised by HSE06's shift. Tauc's line is fitted where α is 30,000 to 200,000 per cm, and no gap is given where it ends well below the cells' lowest transitions. The index is at 633 nm, from ε∞ in a finite field, with that spectrum's dispersion.", "check_against_measurements": {"summary": "Against measurements on dense films and bulk glasses of oxides and oxynitrides, this method's mean error, and its root-mean-square error in a change, were: density 1% low and 5% (45 cases); Young's modulus 18% low and 21% (29 cases); index 1% high and 3% (34 cases); dielectric constant κ 3% low and 37% (76 cases); Tauc gap 13% low and 23% (31 cases, and 1 with no value). Over amorphous materials of all sorts, they were 1% high and 2% for 50 bond lengths, and 1% high and 13% for 53 coordination numbers. No formation energy or thermal conductivity was compared.", "properties": {"density": {"bar": "met", "least_change_taken_as_resolved": "12%"}, "Young's modulus": {"bar": "missed, with an error in a change of 21% (23% among films), against a bar of 11% and 64% for predicting no change", "least_change_taken_as_resolved": "26%"}, "refractive index": {"bar": "missed, with an error in a change of 4.1% among films, against a bar of 3.5% and 19% for predicting no change", "least_change_taken_as_resolved": "7%"}, "dielectric constant κ": {"bar": "missed, with an error in a change of 37% (45% among films), against a bar of 15% and 90% for predicting no change", "least_change_taken_as_resolved": "57%"}, "Tauc gap": {"bar": "missed, with an error in a change of 23%, against a bar of 9% and 39% for predicting no change", "least_change_taken_as_resolved": "26%"}, "mean bond length": {"bar": "missed, with an error in a change of 2.7% among films, against a bar of 2% and 22% for predicting no change", "least_change_taken_as_resolved": "4%"}, "mean coordination number": {"bar": "missed, with an error in a change of 13% (15% among films), against a bar of 10% and 69% for predicting no change", "least_change_taken_as_resolved": "17%"}}}, "atoms_in_the_cell": {"B": 6, "O": 65, "Si": 28}, "density_g_per_cm3": 2.22, "youngs_modulus_gpa": 53.901, "mean_coordination": 3.794, "mean_bond_length_angstrom": 1.581, "formation_energy_ev_per_atom": -2.899, "static_dielectric_constant": 3.836, "refractive_index": 1.475, "tauc_gap_ev": 8.3, "bulk_modulus_gpa": 36.94, "shear_modulus_gpa": 21.444, "electronic_dielectric_constant": 2.155, "hse06_gap_between_levels_at_gamma_ev": 7.108, "failures": [], "structure_from_the_learned_potential": {"cubic_cell_side_angstrom": 11.255, "positions_angstrom": {"B": [[8.573, 8.058, 3.529], [0.594, 5.796, 1.079], [5.188, 3.504, 8.838], [3.135, 1.192, 0.247], [8.831, 1.169, 2.289], [0.178, 7.379, 5.396]], "O": [[9.697, 10.492, 10.262], [4.154, 4.191, 0.888], [8.768, 2.53, 2.323], [0.269, 8.779, 1.759], [6.934, 5.156, 6.885], [1.734, 1.66, 8.56], [7.914, 1.086, 9.929], [1.931, 2.937, 4.591], [0.082, 10.746, 3.4], [2.581, 8.649, 0.635], [10.266, 1.04, 7.801], [3.665, 8.313, 6.479], [3.388, 6.204, 10.884], [6.158, 0.74, 6.842], [8.916, 0.472, 3.448], [4.787, 4.76, 9.175], [3.964, 6.197, 2.545], [2.879, 0.692, 3.489], [10.07, 10.764, 5.651], [0.654, 6.8, 0.151], [10.228, 6.742, 5.527], [6.112, 9.347, 6.397], [0.216, 8.274, 4.375], [5.738, 5.238, 4.379], [6.294, 2.957, 1.796], [8.865, 0.52, 1.102], [8.706, 6.861, 0.256], [10.74, 9.762, 7.958], [9.162, 7.157, 2.798], [4.844, 9.191, 10.874], [4.95, 3.021, 7.596], [6.532, 2.993, 5.481], [1.227, 7.124, 6.243], [2.298, 9.366, 3.406], [4.245, 1.568, 0.941], [8.031, 4.985, 1.92], [2.274, 4.217, 9.556], [8.347, 4.912, 4.756], [2.18, 2.124, 11.16], [9.537, 4.789, 7.069], [4.093, 2.992, 3.182], [8.042, 3.399, 11.131], [6.031, 10.239, 8.818], [8.04, 8.923, 4.2], [0.426, 2.967, 6.767], [4.282, 10.18, 2.016], [10.854, 1.771, 4.572], [7.251, 10.136, 11.176], [10.947, 4.381, 4.772], [10.626, 5.397, 1.547], [5.848, 2.742, 9.777], [4.401, 10.223, 4.703], [2.978, 11.134, 11.18], [11.242, 2.929, 9.504], [3.392, 6.011, 5.291], [8.172, 5.776, 9.157], [4.149, 1.796, 5.507], [6.911, 7.923, 9.845], [9.539, 7.992, 9.367], [5.128, 7.751, 4.383], [8.007, 3.277, 8.478], [0.569, 9.085, 10.286], [2.966, 6.323, 8.081], [1.755, 5.231, 1.524], [8.248, 10.548, 7.49]], "Si": [[0.192, 2.083, 8.082], [3.339, 5.438, 9.416], [9.8, 10.854, 7.219], [6.257, 9.371, 10.154], [10.275, 0.306, 4.286], [8.32, 7.143, 9.973], [3.491, 10.448, 3.403], [3.328, 5.544, 1.157], [8.435, 11.199, 10.938], [3.701, 9.807, 0.549], [4.514, 6.274, 4.108], [1.026, 8.355, 0.383], [10.454, 9.307, 9.479], [5.475, 2.113, 6.36], [4.699, 2.924, 1.696], [6.64, 10.54, 7.349], [7.779, 3.469, 1.465], [9.766, 5.2, 5.515], [8.159, 4.783, 7.907], [3.248, 2.095, 4.217], [0.431, 3.001, 5.162], [2.814, 6.921, 6.549], [9.15, 6.081, 1.579], [4.852, 8.892, 5.506], [0.706, 9.283, 3.238], [7.465, 2.617, 9.845], [6.857, 4.586, 5.344], [1.619, 2.765, 9.793]]}}, "structure_relaxed_by_dft": {"cubic_cell_side_angstrom": 11.225, "positions_angstrom": {"B": [[8.559, 8.079, 3.554], [0.573, 5.753, 1.084], [5.19, 3.508, 8.832], [3.07, 1.158, 0.256], [8.787, 1.202, 2.316], [0.153, 7.369, 5.391]], "O": [[9.716, 10.494, 10.28], [4.142, 4.172, 0.875], [8.763, 2.567, 2.326], [0.256, 8.684, 1.749], [6.928, 5.151, 6.86], [1.705, 1.645, 8.539], [7.879, 1.066, 9.924], [1.967, 2.987, 4.544], [0.018, 10.699, 3.316], [2.577, 8.568, 0.662], [10.21, 1.08, 7.782], [3.646, 8.295, 6.471], [3.374, 6.192, 10.86], [6.148, 0.727, 6.824], [8.859, 0.53, 3.496], [4.803, 4.777, 9.146], [3.939, 6.177, 2.544], [2.859, 0.696, 3.482], [10.108, 10.764, 5.638], [0.638, 6.732, 0.124], [10.174, 6.725, 5.525], [6.111, 9.301, 6.382], [0.179, 8.263, 4.371], [5.711, 5.212, 4.368], [6.298, 2.902, 1.708], [8.796, 0.522, 1.145], [8.702, 6.866, 0.246], [10.748, 9.783, 7.953], [9.083, 7.158, 2.805], [4.82, 9.177, 10.842], [4.948, 3.002, 7.598], [6.525, 2.974, 5.473], [1.206, 7.119, 6.233], [2.263, 9.349, 3.408], [4.209, 1.544, 0.902], [7.958, 5.002, 1.893], [2.314, 4.176, 9.543], [8.323, 4.888, 4.716], [2.107, 2.089, 11.147], [9.523, 4.724, 7.023], [4.144, 2.954, 3.156], [8.088, 3.399, 11.081], [6.038, 10.205, 8.8], [8.091, 8.97, 4.239], [0.45, 2.96, 6.711], [4.267, 10.131, 2.025], [10.901, 1.766, 4.496], [7.26, 10.063, 11.148], [10.928, 4.386, 4.723], [10.571, 5.392, 1.579], [5.843, 2.757, 9.789], [4.377, 10.197, 4.705], [2.898, 11.063, 11.191], [11.206, 2.98, 9.45], [3.367, 5.996, 5.282], [8.201, 5.755, 9.117], [4.134, 1.795, 5.502], [6.866, 7.865, 9.814], [9.487, 8.024, 9.324], [5.112, 7.727, 4.375], [7.977, 3.25, 8.44], [0.587, 9.03, 10.253], [2.942, 6.302, 8.062], [1.74, 5.198, 1.531], [8.247, 10.508, 7.457]], "Si": [[0.183, 2.111, 8.042], [3.342, 5.426, 9.393], [9.794, 10.849, 7.196], [6.241, 9.325, 10.13], [10.256, 0.321, 4.258], [8.301, 7.127, 9.933], [3.466, 10.419, 3.404], [3.312, 5.52, 1.156], [8.418, 11.162, 10.941], [3.671, 9.75, 0.563], [4.489, 6.252, 4.1], [1.024, 8.28, 0.375], [10.442, 9.309, 9.464], [5.462, 2.102, 6.355], [4.7, 2.89, 1.65], [6.638, 10.501, 7.328], [7.772, 3.475, 1.438], [9.738, 5.177, 5.479], [8.153, 4.755, 7.874], [3.261, 2.1, 4.194], [0.463, 3.014, 5.105], [2.79, 6.907, 6.538], [9.099, 6.089, 1.585], [4.837, 8.867, 5.502], [0.673, 9.243, 3.216], [7.458, 2.605, 9.824], [6.839, 4.566, 5.323], [1.602, 2.753, 9.772]]}}, "run_times": ["melt and quench on the learned potential PET-MAD-S 1.6 (with VASP's single points, to correct its pressure), 5 runs (99 atoms): 2,491 to 6,543 s each on 4 vCPUs (AMD EPYC, Intel Xeon).", "r²SCAN+rVV10 relaxation in VASP, 6 runs (99 atoms): 210 to 739 s each on 16 vCPUs (AMD EPYC, Intel Xeon).", "r²SCAN response to a field in VASP, 4 runs (99 atoms): 627 to 1,470 s each on 16 vCPUs (AMD EPYC, Intel Xeon).", "r²SCAN+rVV10 force constants in VASP, 4 runs (99 atoms): 400 to 827 s each on 16 vCPUs (AMD EPYC, Intel Xeon).", "r²SCAN+rVV10 elastic constants in VASP, 6 runs (99 atoms): 630 to 1,231 s each on 16 vCPUs (AMD EPYC, Intel Xeon).", "HSE06 levels in VASP, 4 runs (99 atoms): 102 to 147 s each on 16 vCPUs (AMD EPYC).", "r²SCAN optical spectrum in VASP, 4 runs (99 atoms): 371 to 588 s each on 16 vCPUs (AMD EPYC).", "r²SCAN response to a field in VASP (again, by damped steps, as the Born charges had missed their sum rule) (99 atoms): 1,239 s on 16 vCPUs (AMD EPYC).", "melt and quench on the learned potential PET-MAD-S 1.6 (99 atoms): 2,955 s on 4 vCPUs (Intel Xeon)."]}